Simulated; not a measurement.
{"formula": "Fe(C10H6O2N)2(C2H6O)2·4H2O", "space_group": "P-1", "property": "a calculation that gave no result", "of": {"calculation": "an absorption spectrum", "settings": {"gap": "HSE06", "wavelength": 589, "thickness": 500}}, "method": {"name": "an absorption spectrum, for the crystal as relaxed in r²SCAN+rVV10", "program": "dft"}, "notes": ["The remaining notes are on the crystal's structure and ground state.", "Without a U, the gap in r²SCAN+rVV10 of a compound with moments on an open d shell can be several times too narrow.", "r²SCAN+rVV10 can choose the wrong magnetic order, or give one to a crystal that really has none."], "caution": "The crystal's structure or ground state is in some doubt; see the notes after the results.", "structure": {"cell": {"a": 7.209, "b": 8.744, "c": 10.788, "alpha": 78.34, "beta": 72.59, "gamma": 70.5}, "sites": [["N", "2i", 0.1012, 0.2212, 0.9372], ["H", "2i", -0.0172, 0.0511, 0.6371], ["H", "2i", 0.1218, 0.2634, 0.3938], ["H", "2i", 0.1467, 0.7179, 0.7133], ["H", "2i", 0.1788, 0.727, 0.1884], ["H", "2i", 0.193, 0.9938, 0.5415], ["H", "2i", 0.2079, 0.9339, 0.7613], ["H", "2i", 0.2862, 0.4839, 0.3404], ["H", "2i", 0.2729, 0.6853, 0.4616], ["H", "2i", 0.37, 0.8991, 0.8431], ["H", "2i", 0.3337, 0.9722, 0.3052], ["H", "2i", 0.3378, 0.2111, 0.6017], ["H", "2i", 0.357, 0.5697, 0.8663], ["H", "2i", 0.3571, 0.409, 0.5373], ["H", "2i", 0.4544, 0.32, 0.0247], ["H", "2i", 0.4954, 0.2426, 0.4434], ["H", "2i", 0.4322, 0.7088, 0.3027], ["Fe", "1a", 0, 0, 0], ["C", "2i", 0.0458, 0.3555, 0.8509], ["C", "2i", 0.0739, 0.3684, 0.3251], ["C", "2i", 0.0756, 0.6211, 0.7333], ["C", "2i", 0.1082, 0.63, 0.21], ["C", "2i", 0.1382, 0.4843, 0.8226], ["C", "2i", 0.1666, 0.4943, 0.2953], ["C", "2i", 0.2432, 0.215, 0.9956], ["C", "2i", 0.2889, 0.471, 0.8859], ["C", "2i", 0.2898, 0.0703, 0.0938], ["C", "2i", 0.3413, 0.336, 0.9725], ["C", "2i", 0.38, 0.7504, 0.3999], ["C", "2i", 0.4424, 0.2794, 0.5422], ["O", "2i", 0.1279, 0.0289, 0.6289], ["O", "2i", 0.1973, 0.9645, 0.1089], ["O", "2i", 0.2426, 0.8801, 0.8453], ["O", "2i", 0.2668, 0.9198, 0.3895], ["O", "2i", 0.4127, 0.0594, 0.1587]], "relaxed_in": "r²SCAN+rVV10", "starting_structure": "a measured one from the Crystallography Open Database"}, "ground_state": {"method": "r²SCAN+rVV10", "program": "dft", "energy_above_hull_meV_per_atom": 132, "magnetic_order": "ferromagnetic", "kind_of_order_is_decided_in_this_method": false}, "notes_on_the_results": {"notes": ["The electrons settled in another state when the spectrum was calculated.", "The remaining notes are on the crystal's structure and ground state.", "Its volume ends 8% smaller than in the measured structure from which it began. The calculation leaves out thermal and zero-point expansion.", "The magnetic order is undecided, since the lowest states are too close to rank with confidence. The spins lie 7.2 Å or more apart and hardly couple, so they would be paramagnetic at all but the lowest temperatures.", "The gap depends on the order: in r²SCAN+rVV10 and on the same k-points, another state, with opposed spins and no net moment, has a gap that is 0.07 eV wider."]}, "run_times": {"this_calculation": ["r²SCAN+rVV10 single point with independent-particle optics (69 atoms, 72 k-points, 269 bands, k·p interpolation between the k-points, spin-polarised): 4.0 min on 16 vCPUs (Intel Xeon).", "r²SCAN+rVV10 single point with independent-particle optics (69 atoms, 72 k-points, 1 k-point for the optics, 86 empty bands, spin-polarised): 13 min on 32 vCPUs (Intel Xeon).", "Together these used 7.7 vCPU-hours."]}}